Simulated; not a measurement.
{"formula": "Ba2TiOF6", "space_group": "Cc", "property": "large polarons", "method": {"name": "r²SCAN, by Fröhlich's model and Feynman's solution of it, from the band masses, the Born charges and the vibrations at Γ", "program": "dft", "known_error": "In our tests on six simple semiconductors and halides, the electrons' coupling lay within 20% of the value that follows from measurements in five (listed by Devreese, arXiv:cond-mat/0004497) and was half of it in CuCl (whose measured phonon we took from memory), and holes, edges of d or f bands and compounds of Pb, Bi or Po weren't tested."}, "notes": ["Masses are in electron masses, at the polar phonons' energy from each band edge, and α is the Fröhlich coupling. The model leaves out short-range forces, which can trap a carrier whatever its α.", "Here k is in the reciprocal vectors of the cell that is given.", "The remaining notes are on the crystal's structure and ground state.", "In a wide-gap oxide of Ti, V, Nb, Ta, Mo or W, the gap in r²SCAN is typically 0 to 15% below the measured edge of absorption, by our tests."], "values": {"electron_frohlich_coupling": null, "electron_polaron_binding_meV": null, "electron_polaron_mass_m_e": null, "hole_frohlich_coupling": 13.5, "hole_polaron_binding_meV": null, "hole_polaron_mass_m_e": null, "mean_longitudinal_polar_phonon_meV": 48}, "structure": {"cell": {"a": 11.411, "b": 9.306, "c": 7.224, "beta": 126.73}, "sites": [["Ba", "4a", 0, 0.1203, 0], ["Ba", "4a", 0.2027, 0.3265, 0.655], ["Ti", "4a", 0.3767, 0.0063, 0.569], ["O", "4a", 0.3723, 0.0632, 0.7934], ["F", "4a", 0.0018, 0.1456, 0.3719], ["F", "4a", 0.0584, 0.4053, 0.1771], ["F", "4a", 0.1872, 0.0863, 0.8903], ["F", "4a", 0.2814, 0.1823, 0.3906], ["F", "4a", 0.3165, 0.4585, 0.0477], ["F", "4a", 0.4769, 0.1687, 0.209]], "relaxed_in": "r²SCAN", "starting_structure": "a measured one from the Crystallography Open Database"}, "ground_state": {"method": "r²SCAN", "program": "dft", "energy_above_hull_meV_per_atom": 7, "magnetic_order": "none"}, "notes_on_the_results": {"notes": ["ε∞ is 2.74 and ε₀ is 11.9, and 1/ε∞ − 1/ε₀, as a mean over directions, is 0.282. The longitudinal polar modes that screen most lie between 19 and 96 meV. One mean stands for them only roughly.", "Electrons, at Γ: the conductivity mass is 26, and α uses ⟨√m⟩² = 20. Summed over the polar modes, α is 22.73, and with a mean phonon of 47 meV the length √(ħ/2mω) is 2.0 Å. The polaron is bound by 2720 meV, and its mass is 130000. By direction and band, the masses run from about 14 to 45 or more, so one mass stands for them only roughly. The polaron's binding and mass are unsure, since so strongly coupled a carrier may well trap itself and hop, which a large polaron's model doesn't describe. Many carriers would lie further from the edge than the band was followed, so the conductivity mass and the polaron's mass are rough. None of these numbers for the electrons counts as a value, since in r²SCAN another valley at the zone-boundary point k = (0, 1, 0), or a flat stretch of the band, lies within 0.05 eV of their edge, and the model leaves that out.", "Holes, at the zone-boundary point k = (0, 1, 0): the conductivity mass is 1.9, and α uses ⟨√m⟩² = 6.4. Summed over the polar modes, α is 13.48, and with a mean phonon of 44 meV the length √(ħ/2mω) is 3.7 Å. The polaron is bound by 979 meV, and its mass is 4900. With the band's anisotropy, the coupling adds to the polaron's mass, to first order, as α = 27.53 would in a round band. By direction and band, the masses run from about 0.58 to 130 or more, so one mass stands for them only roughly. The polaron's binding and mass count as no value, since so strongly coupled a carrier may well trap itself and hop, which a large polaron's model doesn't describe. Many carriers would lie further from the edge than the band was followed, so the conductivity mass and the polaron's mass are rough.", "Each band within 0.12 eV of an edge is calculated out to 0.4 Å⁻¹ from it, and interpolated smoothly between the calculated directions. The conductivity mass is from the carriers' mean squared speed in those bands, by Boltzmann's weights. Their kT is set to two fifths of the phonons' energy, so that a parabolic band's current would be carried at that energy.", "For the coupling and the range of masses, a band is taken as a parabola in each direction, which understates α and the polaron's mass where it flattens further out. Where it doesn't reach the phonons' energy, the parabola is fitted where it comes nearest to that, and is rough. In the coupling, a split-off band counts by its Boltzmann factor at 300 K, or is left out if it's over 0.04 eV away and flat in some direction. A polaron's mass is the conductivity mass times the factor that Feynman's whole solution gives for the ellipsoid that best fits its band."]}, "run_times": {"this_property": ["r²SCAN DFPT Γ-point phonons, permittivity and Born charges with their ground state (20 atoms, 32 k-points, further k-points of its own for the field's response): 53 s on 16 vCPUs (AMD EPYC).", "r²SCAN single point with band energies, 2 runs (20 atoms, 32 k-points, bands at 105 k-points): 22 to 25 s each on 16 vCPUs (AMD EPYC).", "r²SCAN single point with band energies, 8 runs (20 atoms, 32 k-points): from 17 s (bands at 5 k-points) to 4.0 min (bands at 169 k-points) on 4 vCPUs, summing to 7.8 min.", "Together these used 58 vCPU-minutes."]}}